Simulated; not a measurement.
{"formula": "CaAgGa2", "space_group": "Cmcm", "property": "Bader charges", "method": {"name": "r²SCAN, with Bader's analysis of the density", "program": "our DFT code", "known_error": "In our tests on over 100 crystals, our DFT code's and VASP's mean charges of an element differed by 0.01 e in the median, and by about 0.3 e at most, in perchlorates, where our DFT code's match a calculation with all the electrons."}, "notes": ["A Bader charge is not an oxidation state: in a salt it's usually smaller, and in an alloy it also counts how the atoms share the space.", "Our own script averages the atoms' charges, and gives any maximum of the density on a bond between two like atoms of a non-metal or metalloid to those atoms.", "Electrons between the atoms, as in an electride, count as an atom's unless the density has a maximum there."], "caution": "The crystal's structure or ground state is in some doubt; see the notes after the results.", "values": {"mean_charges_e": {"Ca": 1.38, "Ag": -0.71, "Ga": -0.33}, "mean_basin_volumes_Å3": {"Ca": 13.9, "Ag": 23.3, "Ga": 21.3}}, "structure": {"cell": {"a": 4.576, "b": 10.323, "c": 6.765}, "sites": [["Ca", "4c", 0, 0.0937, 0.25], ["Ag", "4c", 0, 0.7974, 0.25], ["Ga", "8f", 0, 0.38, 0.0598]], "relaxed_in": "r²SCAN", "starting_structure": "a calculated one from the Open Quantum Materials Database"}, "ground_state": {"method": "r²SCAN", "program": "our DFT code", "energy_above_hull_meV_per_atom": 32, "magnetic_order": "none"}, "notes_on_the_results": {"notes": ["The remaining notes are on the crystal's structure and ground state.", "Another structure of this formula, one built by analogy with a form of LiCaGa₂, in space group Pnma, lies 28 meV per atom below the crystal."]}, "run_times": {"this_property": ["Our DFT code, r²SCAN single point with Bader charges (8 atoms, 576 k-points): 34 s on 4 vCPUs (Intel Xeon)."]}}